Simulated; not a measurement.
{"formula": "ZnInVCl6", "space_group": "C2", "property": "refractive index and optical absorption", "method": {"name": "r²SCAN+U+rVV10 by independent particles, moved to HSE06's gap, without excitons, local fields, phonons or spin–orbit coupling", "program": "dft", "known_error": "We have no test on magnets, and in our tests on 54 other crystals with direct gaps over 1.2 eV, it missed the refractive index measured below the gap by 3% on average."}, "notes": ["Spin–orbit coupling, which is left out, may change the gap and this spectrum.", "HSE06 can hold up moments and open a false gap in a compound that is really a metal, as many with one d electron or a mixed valence are.", "The onsets share the error of HSE06's gap. In our tests on 44 magnetic insulators of 3d metals, HSE06 missed the measured gap, mostly an edge of absorption, by 0.7 eV on average, and was usually too wide.", "Coordinates of k are in the reciprocal axes of the conventional cell.", "The remaining notes are on the crystal's structure and ground state.", "In our tests on five chlorides and bromides, the gap in r²SCAN with a U was up to 1.5 eV too narrow.", "r²SCAN+U+rVV10 can choose the wrong magnetic order, or give one to a crystal that really has none.", "With a U, an order of the d orbitals can distort a crystal far more than it really does."], "caution": "Some of these results are doubtful; see the notes after them.", "values": {"refractive_index_at_long_wavelengths": 2.04, "electronic_permittivity": 4.15, "refractive_index_at_589_nm": 1.82, "refractive_index_at_589_nm_by_polarisation": {"at 36° from c": 1.47, "at 34° from a": 1.98, "along b": 2.07}, "birefringence_at_long_wavelengths": 0.162, "birefringence_at_589_nm": 0.599, "abbe_number": null, "onset_of_direct_absorption_at_1_per_μm_eV": 1.76, "onset_above_band_gap_eV": 0.19, "onset_of_direct_absorption_at_10_per_μm_eV": 1.86, "direct_absorption_at_589_nm_per_μm": 11, "efficiency_of_an_ideal_solar_cell_0.5_μm_thick_by_direct_absorption_percent": 21.2}, "structure": {"cell": {"a": 6.328, "b": 10.845, "c": 6.776, "beta": 91.16}, "sites": [["Zn", "2a", 0, 0, 0], ["In", "2b", 0, 0.67, 0.5], ["V", "2a", 0, 0.3374, 0], ["Cl", "4c", 0.1238, 0.1712, 0.2066], ["Cl", "4c", 0.1829, 0.4791, 0.2065], ["Cl", "4c", 0.1914, 0.8514, 0.2028]], "relaxed_in": "r²SCAN+U+rVV10 (U = 1 eV on V)", "starting_structure": "a calculated one from the Alexandria database"}, "ground_state": {"method": "r²SCAN+U+rVV10", "program": "dft", "energy_above_hull_meV_per_atom": 106, "magnetic_order": "ferromagnetic", "kind_of_order_is_decided_in_this_method": false}, "notes_on_the_results": {"notes": ["Every transition is moved up by 0.96 eV, which makes the least direct gap 1.73 eV, as in HSE06. The band gap in HSE06 is 1.57 eV, and without phonons nothing is absorbed between the two.", "The transition across r²SCAN+U+rVV10's least direct gap, at the zone-boundary point k = (0, 0, 0.5), is weak: its Kane energy 2|p|²/m is 0.08 eV, as a mean over polarisations. No transition at that point up to 3.0 eV higher has a mean Kane energy of 1 eV.", "Some polarisation reaches 1 per μm at 1.74 eV, and at 1.82 eV all of them do, a spread of 0.08 eV. The first polarisation lies at 17° from a and the last along b, 90° apart.", "Up to 9 eV, the mean ε₂, smoothed by 0.1 eV, has 5 peaks, of which the lowest in energy and the most prominent are 2.4 at 2.0 eV, 1.4 at 3.6 eV, 4.1 at 5.9 eV and 4.6 at 6.6 eV.", "Light of 589 nm lies above the direct gap, so the index there is the real part of a complex one, which we haven't tested and which can change fast with the wavelength. The mean index doesn't rise from 656 nm to 486, where it is 2.37 and 1.99, so it has no Abbe number.", "Sunlight (AM1.5G) offers 26.5 mA/cm² above the band gap of 1.57 eV, of which a film 500 nm thick on a mirror, with no reflection at its front, absorbs 18.2 by direct transitions. With only the radiative loss of a perfect absorber with that gap, a film's efficiency would be 21.2%. That is as uncertain as the absorption near the edge.", "The shift exceeds the gap that it corrects, so the strength of the absorption near the edge is uncertain. Where that absorption is strong, the index is uncertain too, even at long wavelengths. In a magnet one shift for all transitions is crude, and those within an ion's own shell, which colour many such crystals, are missing.", "The remaining notes are on the crystal's structure and ground state.", "The crystal's relaxation began in space group P312 with 9 atoms in the primitive cell, and didn't keep that symmetry.", "The magnetic order is undecided, since the lowest states are too close to rank with confidence.", "The gap depends on the order: in r²SCAN+U+rVV10 and on the same k-points, another state, with opposed spins and no net moment, has a gap that is 0.10 eV wider."]}, "run_times": {"this_property": ["HSE06 single point with band energies (9 atoms, 32 k-points, bands at 3 k-points, spin-polarised): 49 s on 16 vCPUs (Intel Xeon).", "r²SCAN+U+rVV10 single point with independent-particle optics (9 atoms, 192 k-points, 89 bands, k·p interpolation between the k-points, spin-polarised): 1.8 min on 16 vCPUs (Intel Xeon).", "r²SCAN+U+rVV10 single point with independent-particle optics (9 atoms, 192 k-points, 1 k-point for the optics, 20 empty bands, spin-polarised): 68 s on 16 vCPUs (Intel Xeon).", "Together these used 60 vCPU-minutes."]}}